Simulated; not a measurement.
{"formula": "YPd3Au4", "space_group": "Immm", "property": "plasma frequency and Fermi velocity", "method": {"name": "r²SCAN", "program": "The DFT code and BoltzTraP2 26.3.1", "known_error": "In our tests on 28 metals, its plasma frequencies missed the measured ones by 13% in the median and were mostly too high, most of all in the magnets Fe and FeSn, at 1.7 and 2.6 times the measured."}, "notes": ["BoltzTraP2 interpolated the bands from 282 irreducible k-points. The sums over the Fermi surface are at 300 K, without spin–orbit coupling. The plasma frequency is Drude's, unscreened. All electrons are taken to have one mean free path λ, which isn't calculated. Correlations that make electrons heavier are left out."], "values": {"plasma_frequency_eV": 4.21, "rms_fermi_velocity_1e5_m_per_s": 5.83, "resistivity_times_mean_free_path_1e-16_ohm_m2": 17.4, "lowest_plasma_frequency_eV": 3.41, "highest_plasma_frequency_eV": 4.81, "resistivity_times_mean_free_path_along_best_axis_1e-16_ohm_m2": 13.9, "resistivity_times_mean_free_path_along_worst_axis_1e-16_ohm_m2": 26.9}, "structure": {"cell": {"a": 4.001, "b": 4.147, "c": 16.78}, "sites": [["Y", "2a", 0, 0, 0], ["Pd", "2c", 0.5, 0.5, 0], ["Pd", "4j", 0.5, 0, 0.1261], ["Au", "4i", 0, 0, 0.2536], ["Au", "4j", 0.5, 0, 0.3743]], "relaxed_in": "r²SCAN", "starting_structure": "a calculated one from the Alexandria database"}, "ground_state": {"method": "r²SCAN", "program": "dft", "energy_above_hull_meV_per_atom": 18, "magnetic_order": "none"}, "notes_on_the_results": {"notes": ["The plasma frequency is 4.81 eV along a, 4.30 along b and 3.41 along c, with a root mean square of 4.21. On their own k-mesh, these sums have 0.35 states per eV and atom at the Fermi level.", "The resistivity times λ is 13.9 × 10⁻¹⁶ Ω m² along a, 15.7 along b and 26.9 along c, with a harmonic mean of 17.4."]}, "run_times": {"this_property": ["r²SCAN single point with band energies (8 atoms, 320 k-points, bands at 98 k-points): 21 s on 4 vCPUs (AMD EPYC).", "r²SCAN single point with band energies, 2 runs (8 atoms, 320 k-points): 8 s (bands at 282 k-points) and 19 s (bands at 320 k-points) on 16 vCPUs (AMD EPYC).", "BoltzTraP2, band interpolation and Boltzmann transport, 2 runs (8 atoms, 4 bands): 7 s (98 irreducible k-points) and 9 s (282 irreducible k-points) on 4 vCPUs (AMD EPYC).", "Together these used 9.7 vCPU-minutes."]}}